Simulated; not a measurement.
{"property": "XPS core-level shifts at a defect", "host": "silicon", "formula": "Si", "space_group": "Fd-3m", "defect": "Sb on a site of Si", "symbol": "Sb_Si(+1)", "charge": 1, "series": ["Core-level shifts of the host's atoms around a guest on a site of Si in silicon"], "method": "Every value is calculated by DFT, and not measured, in the plane-wave PAW program VASP 6.6.1. The cell has 216 sites, on a lattice from r²SCAN in our DFT code, with one mean-value k-point, a cutoff of 320 eV and the PAW files Sb_d_GW and Si_GW. The start is the lowest state of this charge in an earlier search of many sites, shapes and spins, in r²SCAN and HSE06. Its relaxation is in the meta-GGA r²SCAN, as a closed shell. That state's bonds, charges and core levels are used to choose at most three atoms, within 5.5 Å of the defect. On that structure, r²SCAN, the screened hybrid HSE06 and the GGA PBEsol give each one's binding energy as the difference of two total energies (ΔSCF), without and with a whole core hole. Its electron leaves the cell, the valence electrons relax, and the atoms and the other core electrons are held. The hole has no spin, and there is no spin–orbit coupling. Such an energy holds a constant of the PAW file, so only its shift is given, from a reference in the same supercell. Our own code aligns each cell with the perfect one by its far atoms' core levels, and takes out the potential of a charged defect's images, as Kumagai and Oba's point charges (Phys. Rev. B 89, 195205) in the crystal's calculated static permittivity. The warm-ups start from neutral atoms' density, which in a charged cell draws a harmless warning from VASP's mixer (BRMIX).", "definitions": "A positive shift is to a higher binding energy. It's that between two peaks of one sample, with one Fermi level, in the limit of few defects. A defect that moves the Fermi level also moves all the peaks together, which isn't counted. A charged defect's own potential is counted, with no screening by free carriers or by a nearby defect of the other sign. The initial-state part is from the Kohn–Sham core level in the ground state, and the screening part is the rest, which is negative where the electrons screen the hole better than at the reference. The final state is the one that an SCF with a closed shell reached, and there are no satellites, widths or intensities. Few atoms lie beside a dilute defect, so a shift doesn't show that its peak could be seen. A small v is a vacancy.", "lab_check": "This method missed its lab check, whose mark was a mean miss of 25%. On 36 shifts of a host's atom with one or two known bonds changed, r²SCAN's mean miss was 0.63 eV, or 56% of the measured shifts' mean size (59% in HSE06 and 52% in PBEsol). Of the 34 that were measured at 0.3 eV or more, it gave 33 the right sign and 1 almost no shift, but it gave the smaller shift of Si–H in silicon the wrong sign. All are lines of O, C, Si, Ge or As, so no metal's line was checked, and none was measured at a lone defect in a bulk crystal. They are of the same bond at a surface, at an interface or in a film, where its strain, screening and charge differ. Our shift was too large in 13 of the 14 where our defect was charged (mostly O–H), and too small in 15 of the 22 where it was neutral. On 6 shifts between two forms of a guest, mostly in heavily doped or implanted samples, r²SCAN's mean miss was 2.55 eV (89%), with every sign right. Most of that miss is from two shifts in SiO₂ between forms of opposite charge, which it made about 2.5 times too large.", "known_error": "In our tests in r²SCAN, a cell about twice as large moved 35 shifts at 16 charged defects by a mean 0.02 eV (1.5% of their mean size) and at most 0.08, and 12 shifts at 6 neutral ones by a mean 0.04 eV (6%) and at most 0.15, at a deep defect in silicon. A cutoff of 600 eV with harder PAW files for the light elements moved 20 shifts by a mean 0.01 eV (0.7%). Like atoms' core levels in the perfect cells differ by up to 0.04 eV, and mostly by under 0.01, so a shift of under 0.1 eV means little. Searching 61 defects again, with three times the random moves, found a lower state at 7 of their 183 stable charges (4%).", "notes": ["Sb's own line isn't given, as this defect is the reference for Sb's other forms in this crystal.", "With one k-point, atoms that should be alike beside a deep defect in silicon can differ in their places and shifts, and the most shifted of them is the one given. ", "In our tests on a few gas molecules, the frozen core of this PAW file for Si made Si 2p shifts about 10% larger than all-electron ΔSCF's in PySCF with bonds to F or Cl, and about 20% with bonds to O."], "lines": [{"line": "Si 2p", "atom": "Si2", "which": "the Si whose bonds the defect changes most, or one of several such, which is on or near a site of its own, 2.6 Å from the nearest part of the defect", "neighbours_in_r²SCAN": "3 Si at 2.35 Å and 1 Sb at 2.56 Å", "against": "the line of Si in the perfect crystal", "shift_eV": {"r²SCAN": 0.59, "HSE06": 0.61, "PBEsol": 0.55}, "agreement_between_methods": "The three methods agree on the sign. They span 0.06 eV, or 10% of their mean size.", "parts_in_r²SCAN_eV": {"initial_state": 0.64, "screening": -0.05}, "alignment_and_images_included_in_r²SCAN_eV": 0.23, "reference_sites_in_r²SCAN": [{"neighbours": "4 Si at 2.36 Å"}]}], "structure_in_r²SCAN": {"shape": "One Sb lies on a 4-fold site of Si, with 4 Si at 2.56 Å.", "largest_force_eV_per_Å": 0.01, "triplet_above_the_closed_shell_at_this_structure_and_k_point_eV": 1.06, "nearest_and_most_shifted_atoms": {"columns": "atom, x, y and z (Å from the defect's middle), and initial-state shift (eV; Si 2p) from its own site in the perfect crystal, or for one of the defect's own atoms from its reference", "rows": ["Sb1 0.000 0.000 0.000 –", "Si2 1.480 -1.473 -1.479 +0.64", "Si3 -1.473 1.480 -1.479 +0.64", "Si4 1.480 1.480 1.474 +0.64", "Si5 -1.478 -1.478 1.478 +0.64", "Si6 -2.756 -2.756 -0.014 +0.32", "Si7 -2.756 0.015 2.757 +0.32", "Si8 0.015 -2.756 2.756 +0.32", "Si9 -2.755 -0.011 -2.759 +0.31", "Si10 -0.011 -2.755 -2.759 +0.32", "Si11 -2.755 2.759 0.011 +0.31", "Si12 2.759 -2.755 0.011 +0.31", "Si13 2.759 -0.011 2.755 +0.31", "Si14 -0.010 2.759 2.755 +0.31", "Si15 0.017 2.760 -2.759 +0.32", "Si16 2.760 0.017 -2.759 +0.32", "Si17 2.760 2.760 -0.017 +0.32"]}, "primitive_cell_Å": ["0.0000 2.7221 -2.7221", "-2.7221 -2.7221 0.0000", "0.0000 2.7221 2.7221"], "supercell_matrix": [[-3, -6, -3], [-3, 0, 3], [-3, 0, -3]], "nearest_image_Å": 16.3}, "run_times": ["r²SCAN relaxation in VASP, with core levels and a triplet's single point (216 atoms): 1,178 s on 16 vCPUs (Intel Xeon).", "r²SCAN relaxation of the perfect cell in VASP, with core levels and Bader charges (216 atoms): 466 s on 16 vCPUs (AMD EPYC).", "r²SCAN single point in VASP, and its Bader charges in critic2 (216 atoms): 447 s on 16 vCPUs (Intel Xeon).", "r²SCAN single points without a core hole and with each, in VASP, from a semilocal warm-up, 2 runs (216 atoms): 466 to 488 s each on 16 vCPUs (AMD EPYC, Intel Xeon).", "HSE06 single point without a core hole, in VASP, from a semilocal warm-up, 2 runs (216 atoms): 1,251 to 2,013 s each on 16 vCPUs (AMD EPYC, Intel Xeon).", "HSE06 single point with a core hole, in VASP, from a semilocal warm-up, 2 runs (216 atoms): 870 to 1,415 s each on 16 vCPUs (AMD EPYC, Intel Xeon).", "PBEsol single points without a core hole and with each, in VASP, from a semilocal warm-up, 2 runs (216 atoms): 297 to 351 s each on 16 vCPUs (AMD EPYC).", "PBEsol single point without a core hole, in VASP, from a semilocal warm-up (216 atoms): 156 s on 16 vCPUs (AMD EPYC)."]}